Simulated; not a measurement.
{"formula": "Ni2MnTe6", "space_group": "C2/m", "property": "relaxed structure and formation energy", "method": {"name": "r²SCAN+rVV10", "program": "dft", "known_error": "On layered crystals in our tests, it missed measured formation enthalpies by 0.08 eV per atom and volumes by 1.9% on average. Its competing phases and elements may have used any of our builds. Put on one zero, their energies agreed within 0.13 meV per atom in nine of ten, but about one magnetic run in fifty ended in another state."}, "notes": ["DFT took every step of the relaxation. No distortion of lower symmetry was looked for, except any that an order of spins or orbitals brings, so the crystal may be unstable against one.", "The values with spin–orbit coupling rest on a further run, with no atom moved and the spins started along c. All the others leave it out.", "The hull is built from a list of measured and predicted phases of these elements, in the same method. Most of those were relaxed by a learned potential and then loosely by DFT, which in a few left the potential's cell as it was.", "In our tests the cohesive energies of 22 transition metals missed by 0.4 eV per atom on average, and a compound carries its elements' errors in proportion.", "The states at the Fermi level are averaged over about 0.1 eV.", "A label such as Te1 counts that element's sites, in the structure's order.", "Our list of phases has no other structure of this formula, so none was compared.", "r²SCAN+rVV10 can give a metal moments that are too large, or that the real one lacks, and can choose the wrong order."], "caution": "Some of these results are doubtful; see the notes after them.", "values": {"formation_energy_eV_per_atom": -0.263, "energy_above_hull_meV_per_atom": 37, "cohesive_energy_eV_per_atom": 3.41, "band_gap_eV": 0.0, "states_at_fermi_level_per_eV_per_atom": 0.51, "unenhanced_sommerfeld_coefficient_mJ_per_K2_per_mol_of_atoms": 1.2, "density_g_per_cm3": 6.97, "volume_Å3_per_atom": 24.84, "magnetic_order": "antiferromagnetic", "kind_of_order_is_decided_in_this_method": false, "net_moment_μB_per_formula_unit": 0.0, "formation_energy_with_spin_orbit_eV_per_atom": -0.266, "band_gap_with_spin_orbit_eV": 0.0, "states_at_fermi_level_with_spin_orbit_per_eV_per_atom": 0.48, "dimensions_of_bonding": 2, "is_polar": false, "nearest_neighbours_Å": {"Ni–Te": 2.55, "Mn–Te": 2.7}, "neighbours": {"Ni": "6 Te (3 at 2.55 and 3 at 2.58 Å) [NiTe₆ octahedron, angles 84 to 96°]", "Mn": "6 Te at 2.70 Å [MnTe₆ octahedron, angles 85 to 95°]", "Te1": "2 Ni at 2.58 Å and 1 Mn at 2.70 Å", "Te2": "3 Ni at 2.55 Å", "Te3": "1 Ni at 2.58 Å and 2 Mn at 2.70 Å"}, "shortest_distances_of_other_pairs_Å": {"Ni–Ni": 3.78, "Mn–Mn": 3.79, "Ni–Mn": 3.81}, "lowest_mixture_of_other_formulas": [{"formula": "NiTe2", "space_group": "P-3m1", "share_of_atoms": 0.667, "formation_energy_eV_per_atom": -0.245, "structure_is_from": "the Materials Project"}, {"formula": "MnTe2", "space_group": "P-3m1", "share_of_atoms": 0.333, "formation_energy_eV_per_atom": -0.41, "structure_is_by_analogy": true}], "energy_above_that_mixture_meV_per_atom": 37, "lower_form_from_a_second_start": {"space_group": "C2/m", "cell": {"a": 12.952, "b": 3.863, "c": 8.726, "beta": 98.02}, "sites": [["Ni", "4i", 0.3329, 0, 0.6639], ["Mn", "2a", 0, 0, 0], ["Te", "4i", 0.031, 0, 0.3121], ["Te", "4i", 0.3007, 0, 0.3679], ["Te", "4i", 0.3554, 0, 0.9646]]}}, "structure": {"cell": {"a": 12.096, "b": 3.794, "c": 10.676, "beta": 114.11}, "sites": [["Ni", "4i", 0.333, 0, 0.6653], ["Mn", "2a", 0, 0, 0], ["Te", "4i", 0.009, 0, 0.257], ["Te", "4i", 0.3213, 0, 0.4214], ["Te", "4i", 0.3268, 0, 0.9042]], "relaxed_in": "r²SCAN+rVV10", "before_relaxation": {"source": "a calculated one from the Alexandria database", "space_group": "C2/m", "cell": {"a": 12.122, "b": 3.841, "c": 11.069, "beta": 117.05}, "sites": [["Ni", "4i", 0.3313, 0, 0.6664], ["Mn", "2a", 0, 0, 0], ["Te", "4i", 0.0055, 0, 0.2422], ["Te", "4i", 0.3273, 0, 0.433], ["Te", "4i", 0.3275, 0, 0.899]]}}, "notes_on_the_results": {"notes": ["A second start reached a lower form with another magnetic state, so the kind of order isn't decided.", "Through its 6 Te, Ni shares edges with 4 Ni and 2 Mn. Through its 6 Te, Mn shares edges with 4 Ni and 2 Mn.", "The strongest bonds, judged by their lengths, form layers, and the shortest contact between those is Te–Te at 3.71 Å.", "Started from a learned potential's guess instead, DFT relaxes the crystal into another form, with space group C2/m and 24.02 Å³ per atom, which is 7 meV per atom lower, and which the energy above the hull doesn't count. That form is ferromagnetic, with moments of up to 3.54 μB within atomic spheres.", "Neighbours in that form: Ni has 6 Te (1 at 2.56, 2 at 2.58 and 3 at 2.60 Å) [NiTe₆ octahedron, angles 83 to 97°]. Mn has 6 Te (4 at 2.68 and 2 at 2.70 Å) [MnTe₆ octahedron, angles 83 to 97°]. Te1 has 2 Ni at 2.60 Å and 1 Mn at 2.70 Å. Te2 has 3 Ni (1 at 2.56 and 2 at 2.58 Å). Te3 has 1 Ni at 2.60 Å and 2 Mn at 2.68 Å. The shortest Ni–Ni distance is 3.85 Å, Mn–Mn 3.86 Å and Ni–Mn 3.90 Å.", "In that form the strongest bonds, judged by their lengths, form layers, and the shortest contact between those is Te–Te at 3.47 Å.", "The other values and the later notes are of the crystal, and not of that form.", "The formation energy is relative to ferromagnetic fcc Ni, antiferromagnetic δ-Mn (lower in r²SCAN+rVV10 than its usual form) and trigonal Te.", "The MnTe₂ in the mixture lies 5 meV per atom below a measured form, which is in space group Pa-3 (COD 1011352).", "The magnetic order is undecided, since the lowest states are too close to rank with confidence."]}, "run_times": {"relaxation_and_ground_state": ["The learned potential PET-OMat, first guess at the structure, which DFT may not use (9 atoms): 10 s on 4 vCPUs (AMD EPYC).", "r²SCAN+rVV10 single point, 2 runs (9 atoms, spin-polarised): 13 s (48 k-points) and 14 s (40 k-points) on 4 vCPUs (AMD EPYC).", "r²SCAN+rVV10 single point, 19 runs (spin-polarised, light settings): from 10 s (9 atoms, 200 k-points) to 45 s (36 atoms, 50 k-points) on 16 vCPUs (AMD EPYC), summing to 6.2 min.", "r²SCAN+rVV10 relaxation, 14 runs (spin-polarised): from 15 s (9 atoms, 100 k-points, 4 steps) to 4.1 min (36 atoms, 120 k-points, 5 steps) on 16 vCPUs (AMD EPYC), summing to 19 min.", "r²SCAN+rVV10 single point with band energies (18 atoms, 320 k-points, bands at 176 k-points, spin-polarised): 2.1 min on 16 vCPUs (AMD EPYC).", "r²SCAN+rVV10 single point with density of states (18 atoms, 48 k-points, 384-point k-mesh for the density of states, spin-polarised): 47 s on 16 vCPUs (AMD EPYC).", "r²SCAN+rVV10+SOC single point with density of states (18 atoms, 48 k-points, 384-point k-mesh for the density of states): 2.4 min on 16 vCPUs (AMD EPYC).", "Together these used 8.3 vCPU-hours."]}}